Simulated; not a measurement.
{"formula": "Sr4Ti3VO12", "space_group": "I4/mmm", "property": "magnetic ground state among collinear orders", "method": {"name": "r²SCAN+U (U = 1.4 eV on Ti and 1 eV on V)", "program": "dft", "known_error": "On oxides and halides with a U in our tests, it told rightly whether a magnet has a net moment or is an antiferromagnet in 158 of 184, missed measured ordered moments by 0.3 μB on average, and gave an order to 10 of 11 that really have none. Its competing phases and elements may have used any of our builds. Put on one zero, their energies agreed within 0.13 meV per atom in nine of ten, but about one magnetic run in fifty ended in another state."}, "notes": ["The moments are spins alone, and a site's is that within a sphere whose radius is about 0.4 of its atom's shortest bond.", "A U can give moments to a compound with one d electron that really has none, as it does the metal SrVO₃, and VO₂, whose ions really pair.", "With a U, an order of the d orbitals can distort a crystal far more than it really does."], "caution": "Some of these results are doubtful; see the notes after them.", "values": {"magnetic_order": "antiferromagnetic", "kind_of_order_is_decided_in_this_method": false, "net_moment_μB_per_formula_unit": 0.0, "site_moments_μB": {"V": [0.77, -0.77]}, "list_of_orders": [{"order": "the ground state's order (spins opposed in half of the V–V pairs at 6.75 Å)", "energy_meV_per_magnetic_atom": -0.4}, {"order": "spins opposed in all of the V–V pairs at 6.75 Å", "energy_meV_per_magnetic_atom": -0.1}, {"order": "parallel spins", "energy_meV_per_magnetic_atom": 0}, {"order": "no moments", "energy_meV_per_magnetic_atom": 561}]}, "structure": {"cell": {"a": 7.781, "c": 7.817}, "sites": [["Sr", "8f", 0.25, 0.25, 0.25], ["Ti", "2a", 0, 0, 0], ["Ti", "4c", 0, 0.5, 0], ["V", "2b", 0, 0, 0.5], ["O", "4d", 0, 0.5, 0.25], ["O", "4e", 0, 0, 0.2495], ["O", "8i", 0.251, 0, 0], ["O", "8j", 0.2531, 0.5, 0]], "relaxed_in": "r²SCAN+U (U = 1.4 eV on Ti and 1 eV on V)", "starting_structure": "a calculated one from the Alexandria database"}, "ground_state": {"method": "r²SCAN+U", "program": "dft", "energy_above_hull_meV_per_atom": 5}, "notes_on_the_results": {"notes": ["By their coarse meshes of k-points, the list's energies can be several meV off.", "The lowest orders that were compared lie within 1 meV per magnetic atom of each other, so in this method the crystal would order only below about 10 K, if at all, unless other pairs of spins couple more strongly.", "The crystal's structure is within 0.1 Å of space group Im-3m.", "The crystal's relaxation began in space group Im-3m with 20 atoms in the primitive cell, and didn't keep that symmetry.", "The magnetic order is undecided, since the lowest states are too close to rank with confidence. One of them has a net moment of 1.0 μB per formula unit, and the values are for another. Spins are opposed in all of the V–V pairs at 6.74 Å and in none at 6.76 Å. The spins form alternating (110) layers, 5.5 Å apart. With its spins parallel, the net moment is 1.00 μB per formula unit, which counts the spin outside the spheres too.", "This is the lowest state found from four collinear starts. The list's distances and energies, per V, are from rougher runs with fewer k-points, on the structure relaxed from parallel spins. With the full k-points, and relaxed only where that promised a gain, this state lies 0.4 meV per V below parallel spins. Relaxing this order promised next to no gain, so its structure is the one to which the parallel start relaxed. The gap depends on the order: in r²SCAN+U and on the same k-points, another state, with a net moment of 1.0 μB per formula unit, has a gap that is 0.16 eV narrower. In the list, the state at +561 is a metal.", "The electrons with a U may settle in several states, and this is the lowest that a search found in this cell. The orbitals with a U have less symmetry than the starting structure, and the atoms were free to follow. A run that starts from free atoms' orbitals, with high parallel spins, ends instead in a metal. That lies 15 meV per atom above the lowest state that a search of the orbitals finds, with both on a starting guess that a learned potential had relaxed and DFT hadn't."]}}